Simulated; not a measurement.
{"formula": "WMo3Se4S4", "space_group": "P-6m2", "property": "refractive index and optical absorption", "method": {"name": "r²SCAN+rVV10 by independent particles, moved to HSE06's gap, without excitons, local fields, phonons or spin–orbit coupling", "program": "dft", "known_error": "In our tests on 54 crystals with direct gaps over 1.2 eV, it missed the refractive index measured below the gap by 3% on average, while Abbe numbers were about a quarter too high, and absorption near the edge was often only half the measured."}, "notes": ["Local fields would lower the index and the absorption most for light polarised perpendicular to its layers. In our tests on four layered semiconductors, that index less the one within the layers was 0.2 to 0.6 too high, so a large birefringence may be half the real one, and a small one many times too small or of the wrong sign. If p, d or f levels of W form a band edge, spin–orbit coupling mixes them, which can brighten a weak or forbidden transition, though not one that parity forbids, and can shrink the spread between polarisations.", "The remaining notes are on the crystal's structure and ground state.", "With spin–orbit coupling a gap in r²SCAN+rVV10 is usually too narrow, so it needn't be nearer the real one than the gap without."], "caution": "Some of these results are doubtful; see the notes after them.", "structure": {"cell": {"a": 3.236, "c": 25.546}, "sites": [["W", "1a", 0, 0, 0], ["Mo", "1b", 0, 0, 0.5], ["Mo", "2h", "1/3", "2/3", 0.2501], ["Se", "2h", "1/3", "2/3", 0.0661], ["Se", "2h", "1/3", "2/3", 0.4342], ["S", "2g", 0, 0, 0.19], ["S", "2g", 0, 0, 0.3103]], "relaxed_in": "r²SCAN+rVV10", "starting_structure": "a calculated one from the Alexandria database"}, "values": {"refractive_index_at_long_wavelengths": 3.56, "electronic_permittivity": 12.6, "refractive_index_at_589_nm": 4.46, "refractive_index_at_589_nm_by_polarisation": {"across c": 4.92, "along c": 3.37}, "birefringence_at_long_wavelengths": 0.771, "birefringence_at_589_nm": 1.547, "abbe_number": null, "onset_of_direct_absorption_at_1_per_μm_eV": 1.81, "onset_above_band_gap_eV": 0.9, "onset_of_direct_absorption_at_10_per_μm_eV": 2.07, "direct_absorption_at_589_nm_per_μm": 11, "efficiency_of_an_ideal_solar_cell_0.5_μm_thick_by_direct_absorption_percent": 11.9}, "ground_state": {"method": "r²SCAN+rVV10", "program": "dft", "energy_above_hull_meV_per_atom": 29, "magnetic_order": "none"}, "notes_on_the_results": {"notes": ["Every transition is moved up by 0.24 eV, which makes the least direct gap 0.91 eV, as in HSE06. That is also its band gap.", "The transition across r²SCAN+rVV10's least direct gap, at K, is weak: its Kane energy 2|p|²/m is 0.01 eV, as a mean over polarisations (0.02 across c and 0.00 along c). That is summed over the 2 transitions within about 0.03 eV of the lowest. The first transition at that point whose mean Kane energy is 1 eV or more lies 0.93 eV higher.", "Direct absorption that is under 1 per μm, but can still matter in a thick piece, begins at the least direct gap of 0.91 eV.", "Some polarisation reaches 1 per μm at 1.81 eV, and at 2.29 eV all of them do, a spread of 0.49 eV. By axis, it is first reached at 1.81 eV across c and 2.29 eV along c.", "Up to 8 eV, the mean ε₂, smoothed by 0.1 eV, has peaks of 18 at 3.1 eV and 14 at 4.9 eV.", "Light of 589 nm lies above the direct gap, so the index there is the real part of a complex one, which we haven't tested and which can change fast with the wavelength. The mean index rises by 0.2858 from 656 to 486 nm, for an Abbe number of 12.1, which doesn't count, since the crystal absorbs at or near those wavelengths.", "Sunlight (AM1.5G) offers 52.1 mA/cm² above the band gap of 0.91 eV, of which a film 500 nm thick on a mirror, with no reflection at its front, absorbs 21.6. With only the radiative loss of a perfect absorber with that gap, a film's efficiency would be 11.9%.", "Spin–orbit coupling, which is left out, narrows the least direct gap by 0.30 eV, and may move the onsets by as much. A solar cell's efficiency could be far from this one.", "The onsets share the error of HSE06's gap. In our tests on 27 semiconductors to which it gave under 1 eV, HSE06 missed the measured gap by 0.2 eV on average.", "The remaining notes are on the crystal's structure and ground state.", "The crystal's relaxation began in space group P3m1 with 12 atoms in the primitive cell, and ended within 0.03 Å of the higher symmetry of space group P-6m2.", "Another structure of this formula, one from the Materials Project in space group P3m1, lies 15 meV per atom below the crystal.", "At its size, the gap in r²SCAN+rVV10 is typically 20 to 40% too narrow, by our tests, and can be under half the real one."]}, "run_times": {"this_property": ["HSE06 single point with band energies (12 atoms, 162 k-points, bands at 1 k-point): 51 s on 16 vCPUs (AMD EPYC).", "HSE06 single point (12 atoms, 162 k-points): 43 s on 16 vCPUs (AMD EPYC).", "r²SCAN+rVV10 single point with independent-particle optics (12 atoms, 242 k-points, 138 bands, k·p interpolation between the k-points): 1.9 min on 4 vCPUs (AMD EPYC).", "r²SCAN+rVV10 single point with independent-particle optics (12 atoms, 242 k-points, 1 k-point for the optics, 38 empty bands): 68 s on 4 vCPUs (AMD EPYC).", "Together these used 37 vCPU-minutes."]}}